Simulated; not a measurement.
{"material": "AlAs₀.₈₁₂₅P₀.₁₈₇₅/Zn₀.₁₂₅Mg₀.₈₇₅S on ZnS₀.₁₂₅Se₀.₈₇₅(110)", "family": "junctions between semiconductors of different families", "design": {"substrate": "ZnS0.125Se0.875", "face": "110", "first": "AlAs0.8125P0.1875", "second": "Zn0.125Mg0.875S"}, "junction": "AlAs₀.₈₁₂₅P₀.₁₈₇₅/Zn₀.₁₂₅Mg₀.₈₇₅S on ZnS₀.₁₂₅Se₀.₈₇₅(110)", "substrate": "ZnS0.125Se0.875", "face": "110", "method": "VASP. Each layer is strained to the substrate's lattice and relaxed in r²SCAN+rVV10. Its band edges are HSE06's, plus the shift that spin–orbit coupling gives the valence edge in r²SCAN. A superlattice of the two, relaxed in r²SCAN, lines them up. An alloy's conduction edge is the centre of its lowest unfolded valley. Its valence edge comes from the centre of its cell's three top levels, split again by the standard three-band formula, with its parents' calculated splitting under this strain and the cell's own strength of spin–orbit coupling.", "check_against_measurements": {"summary": "Against 14 measured junctions between families, the barrier for holes missed by 0.38 eV on average and by up to 0.75. Ten have germanium or its tin alloy as one side, six of them from one laboratory, and all ten steps came out too large in size. Only two join a III–V to a II–VI, and both came out about 0.2 eV too small. The other two, with silicon and copper chloride, came out 0.6 eV too small, and silicon-rich layers were left out of these rules after that was seen. Ten were measured on (001), where the offset depends on the interface's make-up, and all were calculated on (110). Barriers for electrons missed by 0.34 on average, their changes were no better than predicting none, and the gaps weren't scored.", "properties": {"barrier for holes": {"bar": "missed, with values 0.38 eV off on average against a bar of 0.34, though its error in a change is 0.17 where predicting no change has 0.49", "least_change_taken_as_resolved": "0.65 eV"}}, "failed": {"barrier for electrons": "an error in a change of 0.34 eV, against a bar of 0.17 and 0.33 for predicting no change"}}, "limits": "The atoms are at rest and the interfaces abrupt. Each layer is taken as coherent and uniform, whether or not it could be grown so. This method's gaps are mostly too small, by up to about 0.3 eV in cubic III–V compounds, 0.5 in cubic II–VI ones and 0.9 in ZnO, so it can close a narrow gap that is really open. Real interfaces between families mix and dope each other, which is left out. Against the centre of the top levels in cells of 256 atoms, in r²SCAN without spin–orbit coupling, an alloy's valence edge was mostly within 0.04 eV, but up to 0.12 too low in alloys of very unlike anions, whose highest, partly localised level lay up to 0.18 above it. The small cell also mixes the valleys, so the conduction edge can lie 0.3 eV above the cell's lowest level, and is then uncertain by about 0.1.", "definition": "A barrier is the step in energy that a carrier meets in passing from the first layer into the second, as the mean of the superlattice's two interfaces. For electrons it is the second layer's conduction edge less the first's, and for holes the first layer's valence edge less the second's.", "barriers_eV": {"HSE06": {"electrons": 0.238, "holes": 2.029}, "HSE06 with spin–orbit coupling": {"electrons": 0.238, "holes": 2.089}}, "alignment_as_calculated": "of type I, with both carriers in the first layer, though its smaller barrier is near enough to zero for the method's error to change the type", "first_layer": {"material": "AlAs0.8125P0.1875", "cell": "one special quasirandom structure of 32 atoms", "unstrained_a_by_Vegards_law_A": 5.628, "mean_strain_in_plane_percent": -0.27, "strain_along_growth_axis_percent": 0.12, "mean_tensile_stress_in_plane_GPa": -0.4, "mean_bond_lengths_A": {"Al–As": 2.446, "Al–P": 2.384}, "band_gap_eV": {"HSE06": 2.049, "HSE06 with spin–orbit coupling": 1.968}, "HSE06_valleys_above_conduction_edge_eV": {"X": [0.02, 0.02, 0.0], "Δ": [0.16, 0.16, 0.16], "L": [0.96, 0.96, 0.94, 0.94], "Γ": [1.07]}, "splitting_of_top_two_valence_bands_from_its_parents_under_this_strain_eV": 0.023, "small_cells_own_highest_level_above_the_valence_edge_eV": 0.005, "structure_before_relaxing": {"cell_A": [[7.938, 0.0, 0.0], [0.0, 11.226, 0.0], [0.0, 0.0, 7.972]], "symbols": ["Al", "As", "Al", "As", "Al", "As", "Al", "As", "Al", "As", "Al", "As", "Al", "As", "Al", "P", "Al", "As", "Al", "As", "Al", "As", "Al", "P", "Al", "As", "Al", "As", "Al", "As", "Al", "P"], "positions_A": [[0.0, 0.0, 0.996], [0.0, 1.403, 2.989], [1.984, 2.806, 2.989], [1.984, 4.21, 0.996], [0.0, 0.0, 4.982], [0.0, 1.403, 6.975], [1.984, 2.806, 6.975], [1.984, 4.21, 4.982], [0.0, 5.613, 0.996], [0.0, 7.016, 2.989], [1.984, 8.42, 2.989], [1.984, 9.823, 0.996], [0.0, 5.613, 4.982], [0.0, 7.016, 6.975], [1.984, 8.42, 6.975], [1.984, 9.823, 4.982], [3.969, 0.0, 0.996], [3.969, 1.403, 2.989], [5.953, 2.806, 2.989], [5.953, 4.21, 0.996], [3.969, 0.0, 4.982], [3.969, 1.403, 6.975], [5.953, 2.806, 6.975], [5.953, 4.21, 4.982], [3.969, 5.613, 0.996], [3.969, 7.016, 2.989], [5.953, 8.42, 2.989], [5.953, 9.823, 0.996], [3.969, 5.613, 4.982], [3.969, 7.016, 6.975], [5.953, 8.42, 6.975], [5.953, 9.823, 4.982]]}, "structure_after_relaxing": {"cell_A": [[7.938, 0.0, 0.0], [0.0, 11.226, 0.0], [0.0, 0.0, 7.969]], "symbols": ["Al", "As", "Al", "As", "Al", "As", "Al", "As", "Al", "As", "Al", "As", "Al", "As", "Al", "P", "Al", "As", "Al", "As", "Al", "As", "Al", "P", "Al", "As", "Al", "As", "Al", "As", "Al", "P"], "positions_A": [[-0.006, 0.012, 0.996], [-0.009, 1.39, 3.012], [1.984, 2.795, 2.997], [1.984, 4.209, 0.996], [0.0, -0.069, 4.981], [-0.009, 1.39, 6.949], [1.984, 2.795, 6.964], [1.984, 4.211, 4.981], [-0.003, 5.637, 0.996], [-0.006, 7.027, 3.01], [1.984, 8.446, 3.04], [1.984, 9.818, 0.996], [-0.043, 5.582, 4.981], [-0.006, 7.027, 6.951], [1.984, 8.446, 6.922], [1.984, 9.824, 4.981], [3.975, 0.012, 0.996], [3.978, 1.39, 3.012], [5.953, 2.831, 3.037], [5.953, 4.206, 0.996], [3.969, -0.069, 4.981], [3.978, 1.39, 6.949], [5.953, 2.831, 6.924], [5.953, 4.208, 4.981], [3.972, 5.637, 0.996], [3.975, 7.027, 3.01], [5.953, 8.455, 3.034], [5.953, 9.818, 0.996], [4.012, 5.582, 4.981], [3.975, 7.027, 6.951], [5.953, 8.455, 6.928], [5.953, 9.824, 4.981]]}}, "second_layer": {"material": "Zn0.125Mg0.875S", "cell": "one special quasirandom structure of 32 atoms", "unstrained_a_by_Vegards_law_A": 5.612, "mean_strain_in_plane_percent": 0.02, "strain_along_growth_axis_percent": 0.13, "mean_tensile_stress_in_plane_GPa": -0.0, "mean_bond_lengths_A": {"Mg–S": 2.442, "Zn–S": 2.359}, "band_gap_eV": {"HSE06": 4.317, "HSE06 with spin–orbit coupling": 4.295}, "HSE06_valleys_above_conduction_edge_eV": {"Γ": [0.0], "X": [0.43, 0.43, 0.43], "Δ": [0.63, 0.63, 0.63], "L": [1.65, 1.67, 1.64, 1.66]}, "splitting_of_top_two_valence_bands_from_its_parents_under_this_strain_eV": 0.001, "small_cells_own_highest_level_above_the_valence_edge_eV": 0.003, "structure_before_relaxing": {"cell_A": [[7.938, 0.0, 0.0], [0.0, 11.226, 0.0], [0.0, 0.0, 7.936]], "symbols": ["Zn", "S", "Mg", "S", "Mg", "S", "Zn", "S", "Mg", "S", "Mg", "S", "Mg", "S", "Mg", "S", "Mg", "S", "Mg", "S", "Mg", "S", "Mg", "S", "Mg", "S", "Mg", "S", "Mg", "S", "Mg", "S"], "positions_A": [[0.0, 0.0, 0.992], [0.0, 1.403, 2.976], [1.984, 2.806, 2.976], [1.984, 4.21, 0.992], [0.0, 0.0, 4.96], [0.0, 1.403, 6.944], [1.984, 2.806, 6.944], [1.984, 4.21, 4.96], [0.0, 5.613, 0.992], [0.0, 7.016, 2.976], [1.984, 8.42, 2.976], [1.984, 9.823, 0.992], [0.0, 5.613, 4.96], [0.0, 7.016, 6.944], [1.984, 8.42, 6.944], [1.984, 9.823, 4.96], [3.969, 0.0, 0.992], [3.969, 1.403, 2.976], [5.953, 2.806, 2.976], [5.953, 4.21, 0.992], [3.969, 0.0, 4.96], [3.969, 1.403, 6.944], [5.953, 2.806, 6.944], [5.953, 4.21, 4.96], [3.969, 5.613, 0.992], [3.969, 7.016, 2.976], [5.953, 8.42, 2.976], [5.953, 9.823, 0.992], [3.969, 5.613, 4.96], [3.969, 7.016, 6.944], [5.953, 8.42, 6.944], [5.953, 9.823, 4.96]]}, "structure_after_relaxing": {"cell_A": [[7.938, 0.0, 0.0], [0.0, 11.226, 0.0], [0.0, 0.0, 7.947]], "symbols": ["Zn", "S", "Mg", "S", "Mg", "S", "Zn", "S", "Mg", "S", "Mg", "S", "Mg", "S", "Mg", "S", "Mg", "S", "Mg", "S", "Mg", "S", "Mg", "S", "Mg", "S", "Mg", "S", "Mg", "S", "Mg", "S"], "positions_A": [[0.026, 0.024, 0.986], [0.003, 1.353, 2.926], [1.983, 2.778, 2.953], [1.983, 4.159, 0.93], [0.022, 0.018, 4.984], [0.055, 1.405, 7.014], [1.962, 2.799, 6.956], [1.976, 4.137, 5.011], [0.003, 5.589, 0.97], [-0.007, 6.99, 2.977], [1.96, 8.433, 2.978], [1.937, 9.878, 1.002], [0.001, 5.586, 4.989], [0.001, 7.023, 6.954], [1.981, 8.445, 6.978], [1.994, 9.825, 4.975], [3.965, 0.028, 0.969], [3.971, 1.392, 2.977], [5.957, 2.779, 2.956], [5.949, 4.204, 0.992], [3.966, 0.026, 4.989], [3.903, 1.461, 6.952], [5.955, 2.783, 6.976], [5.958, 4.171, 4.967], [3.96, 5.597, 0.984], [3.958, 7.013, 2.98], [5.957, 8.446, 2.956], [6.016, 9.905, 0.981], [3.966, 5.586, 4.99], [3.973, 7.034, 6.964], [5.962, 8.45, 6.968], [5.959, 9.846, 4.969]]}}, "superlattice_before_relaxing": {"cell_A": [[7.938, 0.0, 0.0], [0.0, 11.226, 0.0], [0.0, 0.0, 31.832]], "symbols": ["Al", "As", "Al", "As", "Al", "As", "Al", "As", "Al", "As", "Al", "As", "Al", "As", "Al", "P", "Al", "As", "Al", "As", "Al", "As", "Al", "P", "Al", "As", "Al", "As", "Al", "As", "Al", "P", "Al", "As", "Al", "As", "Al", "As", "Al", "As", "Al", "As", "Al", "As", "Al", "As", "Al", "P", "Al", "As", "Al", "As", "Al", "As", "Al", "P", "Al", "As", "Al", "As", "Al", "As", "Al", "P", "Zn", "S", "Mg", "S", "Mg", "S", "Zn", "S", "Mg", "S", "Mg", "S", "Mg", "S", "Mg", "S", "Mg", "S", "Mg", "S", "Mg", "S", "Mg", "S", "Mg", "S", "Mg", "S", "Mg", "S", "Mg", "S", "Zn", "S", "Mg", "S", "Mg", "S", "Zn", "S", "Mg", "S", "Mg", "S", "Mg", "S", "Mg", "S", "Mg", "S", "Mg", "S", "Mg", "S", "Mg", "S", "Mg", "S", "Mg", "S", "Mg", "S", "Mg", "S"], "positions_A": [[7.932, 0.012, 0.996], [7.929, 1.39, 3.012], [1.984, 2.795, 2.997], [1.984, 4.209, 0.996], [0.0, 11.157, 4.981], [7.929, 1.39, 6.949], [1.984, 2.795, 6.964], [1.984, 4.211, 4.981], [7.935, 5.637, 0.996], [7.932, 7.027, 3.01], [1.984, 8.446, 3.04], [1.984, 9.818, 0.996], [7.895, 5.582, 4.981], [7.932, 7.027, 6.951], [1.984, 8.446, 6.922], [1.984, 9.824, 4.981], [3.975, 0.012, 0.996], [3.978, 1.39, 3.012], [5.953, 2.831, 3.037], [5.953, 4.206, 0.996], [3.969, 11.157, 4.981], [3.978, 1.39, 6.949], [5.953, 2.831, 6.924], [5.953, 4.208, 4.981], [3.972, 5.637, 0.996], [3.975, 7.027, 3.01], [5.953, 8.455, 3.034], [5.953, 9.818, 0.996], [4.012, 5.582, 4.981], [3.975, 7.027, 6.951], [5.953, 8.455, 6.928], [5.953, 9.824, 4.981], [7.932, 0.012, 8.965], [7.929, 1.39, 10.981], [1.984, 2.795, 10.966], [1.984, 4.209, 8.965], [0.0, 11.157, 12.95], [7.929, 1.39, 14.918], [1.984, 2.795, 14.933], [1.984, 4.211, 12.95], [7.935, 5.637, 8.965], [7.932, 7.027, 10.979], [1.984, 8.446, 11.008], [1.984, 9.818, 8.965], [7.895, 5.582, 12.95], [7.932, 7.027, 14.92], [1.984, 8.446, 14.89], [1.984, 9.824, 12.949], [3.975, 0.012, 8.965], [3.978, 1.39, 10.981], [5.953, 2.831, 11.006], [5.953, 4.206, 8.965], [3.969, 11.157, 12.949], [3.978, 1.39, 14.918], [5.953, 2.831, 14.893], [5.953, 4.208, 12.95], [3.972, 5.637, 8.965], [3.975, 7.027, 10.979], [5.953, 8.455, 11.003], [5.953, 9.818, 8.965], [4.012, 5.582, 12.949], [3.975, 7.027, 14.92], [5.953, 8.455, 14.896], [5.953, 9.824, 12.949], [0.026, 0.024, 16.924], [0.003, 1.353, 18.864], [1.983, 2.778, 18.891], [1.983, 4.159, 16.868], [0.022, 0.018, 20.922], [0.055, 1.405, 22.952], [1.962, 2.799, 22.894], [1.976, 4.137, 20.949], [0.003, 5.589, 16.908], [7.931, 6.99, 18.915], [1.96, 8.433, 18.915], [1.937, 9.878, 16.94], [0.001, 5.586, 20.927], [0.001, 7.023, 22.892], [1.981, 8.445, 22.916], [1.994, 9.825, 20.913], [3.965, 0.028, 16.907], [3.971, 1.392, 18.915], [5.957, 2.779, 18.894], [5.949, 4.204, 16.93], [3.966, 0.026, 20.927], [3.903, 1.461, 22.89], [5.955, 2.783, 22.914], [5.958, 4.171, 20.905], [3.96, 5.597, 16.922], [3.958, 7.013, 18.918], [5.957, 8.446, 18.894], [6.016, 9.905, 16.918], [3.966, 5.586, 20.928], [3.973, 7.034, 22.901], [5.962, 8.45, 22.905], [5.959, 9.846, 20.906], [0.026, 0.024, 24.871], [0.003, 1.353, 26.811], [1.983, 2.778, 26.838], [1.983, 4.159, 24.815], [0.022, 0.018, 28.869], [0.055, 1.405, 30.899], [1.962, 2.799, 30.841], [1.976, 4.137, 28.896], [0.003, 5.589, 24.855], [7.931, 6.99, 26.862], [1.96, 8.433, 26.862], [1.937, 9.878, 24.887], [0.001, 5.586, 28.874], [0.001, 7.023, 30.839], [1.981, 8.445, 30.863], [1.994, 9.825, 28.86], [3.965, 0.028, 24.854], [3.971, 1.392, 26.862], [5.957, 2.779, 26.841], [5.949, 4.204, 24.877], [3.966, 0.026, 28.874], [3.903, 1.461, 30.837], [5.955, 2.783, 30.86], [5.958, 4.171, 28.852], [3.96, 5.597, 24.869], [3.958, 7.013, 26.865], [5.957, 8.446, 26.841], [6.016, 9.905, 24.865], [3.966, 5.586, 28.875], [3.973, 7.034, 30.848], [5.962, 8.45, 30.852], [5.959, 9.846, 28.853]]}, "superlattice_after_relaxing": {"cell_A": [[7.938, 0.0, 0.0], [0.0, 11.226, 0.0], [0.0, 0.0, 31.832]], "symbols": ["Al", "As", "Al", "As", "Al", "As", "Al", "As", "Al", "As", "Al", "As", "Al", "As", "Al", "P", "Al", "As", "Al", "As", "Al", "As", "Al", "P", "Al", "As", "Al", "As", "Al", "As", "Al", "P", "Al", "As", "Al", "As", "Al", "As", "Al", "As", "Al", "As", "Al", "As", "Al", "As", "Al", "P", "Al", "As", "Al", "As", "Al", "As", "Al", "P", "Al", "As", "Al", "As", "Al", "As", "Al", "P", "Zn", "S", "Mg", "S", "Mg", "S", "Zn", "S", "Mg", "S", "Mg", "S", "Mg", "S", "Mg", "S", "Mg", "S", "Mg", "S", "Mg", "S", "Mg", "S", "Mg", "S", "Mg", "S", "Mg", "S", "Mg", "S", "Zn", "S", "Mg", "S", "Mg", "S", "Zn", "S", "Mg", "S", "Mg", "S", "Mg", "S", "Mg", "S", "Mg", "S", "Mg", "S", "Mg", "S", "Mg", "S", "Mg", "S", "Mg", "S", "Mg", "S", "Mg", "S"], "positions_A": [[7.947, 0.115, 1.007], [7.924, 1.542, 2.993], [1.982, 2.942, 3.008], [1.983, 4.293, 0.972], [-0.003, 11.307, 4.97], [7.927, 1.539, 6.944], [1.982, 2.949, 6.972], [1.982, 4.368, 4.985], [7.933, 5.697, 1.023], [7.932, 7.182, 2.975], [1.982, 8.611, 3.063], [1.983, 9.943, 1.027], [7.892, 5.741, 4.964], [7.931, 7.18, 6.942], [1.983, 8.6, 6.942], [1.983, 9.974, 5.006], [3.956, 0.117, 1.017], [3.98, 1.544, 2.998], [5.952, 2.994, 3.073], [5.953, 4.315, 1.031], [3.969, 11.307, 4.97], [3.976, 1.541, 6.94], [5.952, 2.984, 6.946], [5.952, 4.365, 5.011], [3.971, 5.696, 1.019], [3.971, 7.181, 2.973], [5.952, 8.629, 3.023], [5.951, 9.968, 0.983], [4.011, 5.742, 4.964], [3.973, 7.179, 6.945], [5.952, 8.608, 6.94], [5.952, 9.968, 4.99], [7.93, 0.167, 8.969], [7.928, 1.549, 10.986], [1.986, 2.956, 10.996], [1.982, 4.359, 8.981], [-0.0, 11.311, 12.948], [7.928, 1.469, 14.959], [1.988, 2.855, 14.932], [1.981, 4.361, 13.006], [7.934, 5.787, 8.956], [7.931, 7.172, 10.969], [1.985, 8.592, 11.025], [1.983, 9.971, 8.985], [7.894, 5.747, 12.953], [7.929, 7.154, 14.926], [1.969, 8.549, 14.857], [1.985, 9.98, 12.963], [3.973, 0.166, 8.958], [3.976, 1.546, 10.969], [5.95, 2.989, 11.029], [5.952, 4.358, 8.984], [3.968, 11.323, 12.939], [3.981, 1.494, 14.927], [5.952, 2.895, 14.867], [5.954, 4.359, 12.988], [3.97, 5.787, 8.961], [3.973, 7.166, 10.981], [5.951, 8.601, 11.02], [5.952, 9.969, 8.981], [4.01, 5.753, 12.978], [3.975, 7.183, 14.95], [5.966, 8.565, 14.876], [5.951, 9.981, 12.967], [-0.005, -0.025, 16.859], [-0.001, 1.201, 18.887], [1.973, 2.619, 18.92], [1.986, 4.075, 16.921], [0.015, -0.144, 20.921], [0.058, 1.247, 22.946], [1.98, 2.629, 22.905], [1.98, 3.981, 20.963], [0.002, 5.54, 16.907], [7.942, 6.849, 18.958], [1.968, 8.281, 18.856], [1.915, 9.755, 16.861], [0.009, 5.428, 20.937], [0.001, 6.861, 22.902], [1.974, 8.284, 22.872], [1.987, 9.665, 20.867], [3.97, -0.096, 16.919], [3.97, 1.246, 18.943], [5.965, 2.623, 18.858], [5.952, 4.088, 16.867], [3.958, -0.14, 20.93], [3.922, 1.293, 22.904], [5.968, 2.638, 22.878], [5.958, 4.025, 20.866], [3.967, 5.547, 16.918], [3.965, 6.876, 18.96], [5.969, 8.278, 18.883], [6.018, 9.751, 16.886], [3.961, 5.435, 20.938], [3.973, 6.883, 22.906], [5.969, 8.291, 22.879], [5.955, 9.689, 20.885], [0.021, -0.14, 24.864], [0.003, 1.192, 26.807], [1.979, 2.616, 26.828], [1.988, 4.007, 24.817], [0.017, -0.14, 28.861], [0.068, 1.34, 30.854], [1.982, 2.797, 30.902], [1.983, 3.994, 28.85], [0.012, 5.442, 24.877], [7.943, 6.844, 26.879], [1.974, 8.28, 26.836], [1.937, 9.713, 24.856], [0.011, 5.42, 28.869], [-0.001, 6.881, 30.856], [1.985, 8.335, 30.869], [1.986, 9.666, 28.831], [3.961, -0.133, 24.881], [3.973, 1.236, 26.888], [5.966, 2.622, 26.823], [5.956, 4.051, 24.856], [3.954, -0.139, 28.898], [3.899, 1.346, 30.875], [5.953, 2.72, 30.863], [5.958, 4.032, 28.807], [3.963, 5.448, 24.872], [3.969, 6.868, 26.865], [5.97, 8.29, 26.831], [6.011, 9.738, 24.85], [3.96, 5.421, 28.85], [3.969, 6.875, 30.847], [5.952, 8.336, 30.847], [5.954, 9.694, 28.825]]}, "run_times": ["r²SCAN+rVV10 relaxation of a strained layer in VASP, 2 runs (32 atoms): 950 to 3,357 s each on 16 vCPUs (AMD EPYC, Intel Xeon).", "r²SCAN and HSE06 levels of a strained layer in VASP, 2 runs (32 atoms): 518 to 895 s each on 16 vCPUs (AMD EPYC).", "r²SCAN levels of a strained layer, without and with spin–orbit coupling, in VASP, 2 runs (32 atoms): 366 to 541 s each on 16 vCPUs (Intel Xeon).", "r²SCAN relaxation of the superlattice in VASP (128 atoms): 1,716 s on 60 vCPUs (AMD EPYC)."]}